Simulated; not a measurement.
{"material": "amorphous Zn₀.₉Ta₀.₁O₁.₁₅ on 4H-SiC", "family": "amorphous insulators on GaN and silicon carbide", "design": {"channel": "4H-SiC", "host": "Zn", "guest": "Ta", "share": 0.1, "nitrogen": 0}, "what": "one cell of amorphous Zn₀.₉Ta₀.₁O₁.₁₅", "formula": "Ta6Zn55O70", "method": "Quenched from the melt with the learned potential PET-MAD, which also gave the vibrations, and relaxed with its cell in r²SCAN (our DFT code). The gap with vibrations is from one snapshot, so its difference from the gap at rest is noisy. A gap is at Γ. It passes over one filled level for every 20 anions, and up to as many empty ones that are spread over fewer than ten atoms. The optical permittivity is from r²SCAN in VASP.", "check_against_measurements": {"summary": "Barriers for holes were compared with 18 photoemission values from three groups, mostly of simple oxides on GaN. A change of insulator within one group's values was 0.63 eV off, against 1.03 eV for predicting no change, but among the metal oxides alone it was hardly better than predicting no change. Barriers for electrons failed the same check (1.6 eV off, no better than no change), and oxynitrides, the interface's own dipole and the other properties are unchecked.", "properties": {"barrier for holes": {"bar": "missed, with an error in a change of 0.63 eV, where 0.5 was allowed and predicting no change gives 1.03", "least_change_taken_as_resolved": "0.65 eV"}}, "failed": {"barrier for electrons": "an error in a change of 1.63 eV, against a bar of 0.50 and 1.60 for predicting no change"}}, "known_limit": "Against 12 measured cases on GaN and SiC, ten of this method's conduction edges were within about 0.8 eV, as often high as low. MgO's was about 3 eV too low, and that of an oxide of Al and Ti 1.5 eV too high. So a change in the barrier for electrons between insulators was no better than predicting none.", "caveats": ["By our own rule, a cell is partly crystallised if its cations' strongest Bragg peak is over half a perfect crystal's. Glassy ones have 0.15 to 0.4 of it, and some lie between.", "The hybrid's gaps of these glasses can miss those of real films by about 2 eV either way. Silica's is 9.9 eV against a measured 8.9 (Afanas'ev and Stesmans, 2000), and MgO's barriers on GaN are 2.3 eV for holes and 0.1 for electrons, against a measured 1.2 and 2.8 (Supardan and colleagues, 2019)."], "quench_ps": 15.6, "partly_crystallised": false, "density_g_cm3": 5.834, "optical_permittivity_zz": 4.123, "gap_ev": {"r2scan": 1.815, "hse06": 3.023, "dielectric_dependent_pbe0": 3.678, "dielectric_dependent_pbe0_with_vibrations": 3.542}, "cations": {"Ta": {"anions_around": 5.5, "median_bond_angstrom": 1.954}, "Zn": {"anions_around": 4.073, "median_bond_angstrom": 1.985}}, "largest_force_left_ev_angstrom": 0.053, "structure_from_learned_potential": {"lattice_angstrom": [[11.852, 0.0, 0.0], [0.0, 11.852, 0.0], [0.0, 0.0, 11.852]], "sites_fractional": [["Zn", 0.2403, 0.7381, 0.3061], ["O", 0.8355, 0.9023, 0.249], ["Zn", 0.8823, 0.5348, 0.4215], ["Zn", 0.0387, 0.0367, 0.928], ["O", 0.4074, 0.5105, 0.1063], ["O", 0.4694, 0.9175, 0.8126], ["Ta", 0.6594, 0.5008, 0.5538], ["O", 0.4807, 0.7001, 0.0086], ["O", 0.4466, 0.8898, 0.479], ["O", 0.1318, 0.0426, 0.797], ["Zn", 0.7479, 0.618, 0.7665], ["Zn", 0.4795, 0.9511, 0.644], ["Zn", 0.128, 0.494, 0.3338], ["O", 0.5889, 0.9058, 0.026], ["O", 0.5507, 0.3079, 0.8274], ["O", 0.7727, 0.2464, 0.9818], ["Zn", 0.744, 0.767, 0.276], ["Zn", 0.2803, 0.3982, 0.0976], ["O", 0.5132, 0.1094, 0.6169], ["O", 0.2739, 0.7473, 0.1437], ["Zn", 0.7465, 0.5389, 0.1887], ["Zn", 0.4287, 0.66, 0.1706], ["Zn", 0.282, 0.3064, 0.3331], ["O", 0.414, 0.4092, 0.3583], ["Zn", 0.169, 0.6351, 0.0995], ["Zn", 0.011, 0.4153, 0.1051], ["Zn", 0.2488, 0.3974, 0.6207], ["O", 0.2004, 0.4221, 0.4647], ["O", 0.7361, 0.4668, 0.6995], ["O", 0.2894, 0.4076, 0.9304], ["Zn", 0.2538, 0.9011, 0.0943], ["Zn", 0.3794, 0.5525, 0.9499], ["O", 0.9709, 0.308, 0.6384], ["O", 0.3031, 0.9793, 0.637], ["Zn", 0.7029, 0.311, 0.3206], ["O", 0.0667, 0.7739, 0.7602], ["O", 0.8966, 0.6424, 0.8193], ["O", 0.2619, 0.0522, 0.1344], ["O", 0.7426, 0.1864, 0.6487], ["Zn", 0.3766, 0.15, 0.0755], ["O", 0.9816, 0.5798, 0.549], ["O", 0.1138, 0.8619, 0.5439], ["O", 0.3554, 0.1839, 0.4302], ["O", 0.9909, 0.2557, 0.1243], ["O", 0.6718, 0.0423, 0.8223], ["Zn", 0.4052, 0.7933, 0.8943], ["Zn", 0.6148, 0.2689, 0.9679], ["Zn", 0.4522, 0.1167, 0.325], ["O", 0.2452, 0.8896, 0.3646], ["O", 0.8097, 0.8747, 0.7006], ["Zn", 0.6312, 0.0322, 0.1338], ["Zn", 0.9459, 0.5831, 0.9612], ["Zn", 0.4795, 0.3018, 0.4626], ["O", 0.9093, 0.9288, 0.926], ["Ta", 0.2815, 0.8681, 0.5139], ["Ta", 0.0557, 0.1827, 0.7082], ["Zn", 0.8125, 0.3283, 0.6667], ["O", 0.1415, 0.227, 0.2997], ["O", 0.7874, 0.0386, 0.0856], ["Zn", 0.6515, 0.1334, 0.5194], ["O", 0.5489, 0.5903, 0.4892], ["Zn", 0.3071, 0.263, 0.8478], ["O", 0.6076, 0.851, 0.6302], ["O", 0.141, 0.271, 0.8042], ["O", 0.5941, 0.2102, 0.3885], ["Ta", 0.906, 0.899, 0.1004], ["Zn", 0.2908, 0.999, 0.8265], ["O", 0.5443, 0.1437, 0.0448], ["O", 0.1513, 0.5134, 0.7089], ["O", 0.3882, 0.6629, 0.3331], ["Zn", 0.489, 0.4053, 0.2084], ["Zn", 0.469, 0.3874, 0.712], ["O", 0.894, 0.8158, 0.4871], ["Zn", 0.5885, 0.9437, 0.3971], ["Zn", 0.817, 0.0454, 0.6926], ["O", 0.3279, 0.6587, 0.838], ["O", 0.5385, 0.0048, 0.2602], ["O", 0.3424, 0.2811, 0.6858], ["O", 0.0233, 0.0187, 0.089], ["O", 0.9013, 0.5429, 0.1135], ["Zn", 0.0201, 0.6169, 0.7063], ["Zn", 0.9675, 0.6605, 0.2194], ["O", 0.1121, 0.6122, 0.9536], ["Zn", 0.9811, 0.9556, 0.4946], ["O", 0.7494, 0.4346, 0.445], ["Zn", 0.9106, 0.8084, 0.8192], ["Zn", 0.0339, 0.7218, 0.4784], ["O", 0.9944, 0.0615, 0.3784], ["Zn", 0.12, 0.1254, 0.1703], ["Zn", 0.0864, 0.9204, 0.6967], ["Zn", 0.5174, 0.0402, 0.9149], ["O", 0.7326, 0.9918, 0.4767], ["Zn", 0.8359, 0.1933, 0.1268], ["O", 0.8303, 0.6321, 0.3059], ["O", 0.1589, 0.1683, 0.5851], ["Zn", 0.3853, 0.5365, 0.4567], ["Ta", 0.7455, 0.8136, 0.5541], ["O", 0.2575, 0.8718, 0.9299], ["Zn", 0.2901, 0.6176, 0.6871], ["Zn", 0.9759, 0.2704, 0.2996], ["Zn", 0.1419, 0.4508, 0.8634], ["O", 0.2963, 0.7177, 0.5559], ["O", 0.6557, 0.7905, 0.4114], ["O", 0.3668, 0.2818, 0.1748], ["O", 0.1528, 0.4817, 0.1683], ["Zn", 0.5975, 0.1793, 0.74], ["Zn", 0.795, 0.0757, 0.9238], ["O", 0.7957, 0.7867, 0.05], ["Zn", 0.9164, 0.2908, 0.9222], ["O", 0.5706, 0.3709, 0.5791], ["O", 0.0954, 0.6598, 0.3354], ["O", 0.7379, 0.6572, 0.5953], ["O", 0.3634, 0.123, 0.9044], ["O", 0.6649, 0.7248, 0.8626], ["Zn", 0.6468, 0.877, 0.7893], ["O", 0.9957, 0.422, 0.9331], ["O", 0.6517, 0.4094, 0.2027], ["O", 0.0144, 0.7853, 0.1266], ["Ta", 0.6364, 0.7589, 0.021], ["O", 0.3833, 0.5003, 0.6246], ["O", 0.9722, 0.0415, 0.6399], ["Zn", 0.8332, 0.042, 0.3445], ["Zn", 0.1221, 0.1417, 0.4341], ["Zn", 0.0449, 0.4219, 0.5379], ["O", 0.8225, 0.202, 0.2908], ["O", 0.9845, 0.4145, 0.3741], ["Zn", 0.3407, 0.1447, 0.5941], ["Zn", 0.1755, 0.7394, 0.878], ["O", 0.9336, 0.154, 0.835], ["O", 0.6385, 0.6812, 0.1675], ["Zn", 0.4977, 0.7355, 0.4313]]}, "structure_after_r2scan": {"lattice_angstrom": [[11.991, 0.209, -0.028], [0.209, 11.516, -0.062], [-0.028, -0.062, 11.962]], "sites_fractional": [["Zn", 0.2248, 0.7681, 0.3019], ["O", 0.845, 0.8974, 0.2446], ["Zn", 0.88, 0.53, 0.4297], ["Zn", 0.0341, 0.0372, 0.9172], ["O", 0.3986, 0.5137, 0.1097], ["O", 0.4747, 0.9087, 0.8159], ["Ta", 0.6573, 0.503, 0.553], ["O", 0.4835, 0.714, 0.0244], ["O", 0.4429, 0.8899, 0.4744], ["O", 0.1333, 0.0385, 0.7909], ["Zn", 0.7486, 0.615, 0.7665], ["Zn", 0.4802, 0.9507, 0.6522], ["Zn", 0.1225, 0.4956, 0.3361], ["O", 0.6009, 0.9135, 0.0278], ["O", 0.5516, 0.3144, 0.8299], ["O", 0.7752, 0.2507, 0.9837], ["Zn", 0.7473, 0.7713, 0.2778], ["Zn", 0.2817, 0.3926, 0.117], ["O", 0.5146, 0.1092, 0.6186], ["O", 0.2513, 0.7619, 0.1424], ["Zn", 0.75, 0.536, 0.1897], ["Zn", 0.4026, 0.6755, 0.1633], ["Zn", 0.2711, 0.311, 0.3576], ["O", 0.3996, 0.4256, 0.3621], ["Zn", 0.149, 0.6423, 0.1057], ["Zn", 0.0123, 0.408, 0.11], ["Zn", 0.2476, 0.402, 0.6249], ["O", 0.194, 0.4224, 0.471], ["O", 0.7325, 0.4653, 0.6984], ["O", 0.28, 0.3903, 0.9481], ["Zn", 0.2189, 0.9142, 0.0764], ["Zn", 0.3653, 0.5341, 0.9537], ["O", 0.9693, 0.3019, 0.6297], ["O", 0.3085, 0.9699, 0.6432], ["Zn", 0.7035, 0.3142, 0.3213], ["O", 0.064, 0.7666, 0.7625], ["O", 0.8959, 0.635, 0.8204], ["O", 0.2607, 0.0644, 0.1186], ["O", 0.7399, 0.184, 0.6489], ["Zn", 0.383, 0.1512, 0.0694], ["O", 0.9829, 0.5729, 0.5526], ["O", 0.1199, 0.854, 0.544], ["O", 0.3652, 0.1892, 0.4319], ["O", 0.9955, 0.246, 0.1344], ["O", 0.6694, 0.0442, 0.8274], ["Zn", 0.4067, 0.7886, 0.8997], ["Zn", 0.6167, 0.2741, 0.9686], ["Zn", 0.4576, 0.154, 0.2972], ["O", 0.2338, 0.9263, 0.3781], ["O", 0.8081, 0.8756, 0.6999], ["Zn", 0.6394, 0.0387, 0.1382], ["Zn", 0.9442, 0.5825, 0.9662], ["Zn", 0.4762, 0.3165, 0.4627], ["O", 0.9074, 0.9322, 0.9212], ["Ta", 0.2883, 0.8681, 0.518], ["Ta", 0.0646, 0.1752, 0.6921], ["Zn", 0.8144, 0.3242, 0.6633], ["O", 0.1512, 0.2158, 0.3051], ["O", 0.7963, 0.0398, 0.0891], ["Zn", 0.6473, 0.1402, 0.5196], ["O", 0.5452, 0.5918, 0.4834], ["Zn", 0.3032, 0.2581, 0.8441], ["O", 0.6107, 0.8559, 0.6276], ["O", 0.1408, 0.2696, 0.7918], ["O", 0.5927, 0.2208, 0.3884], ["Ta", 0.9088, 0.893, 0.0942], ["Zn", 0.2916, 0.9969, 0.826], ["O", 0.5493, 0.1492, 0.0446], ["O", 0.1581, 0.5153, 0.7205], ["O", 0.377, 0.6881, 0.326], ["Zn", 0.4871, 0.4176, 0.2196], ["Zn", 0.4694, 0.3887, 0.7127], ["O", 0.8957, 0.8175, 0.4903], ["Zn", 0.5779, 0.9559, 0.3981], ["Zn", 0.8253, 0.0486, 0.7009], ["O", 0.3339, 0.6489, 0.8457], ["O", 0.5411, 0.0161, 0.2582], ["O", 0.3438, 0.2812, 0.6884], ["O", 0.0435, 0.9951, 0.076], ["O", 0.9001, 0.539, 0.1168], ["Zn", 0.0186, 0.6073, 0.7091], ["Zn", 0.9614, 0.6559, 0.2306], ["O", 0.1107, 0.6068, 0.9554], ["Zn", 0.9841, 0.9567, 0.492], ["O", 0.7496, 0.4309, 0.4483], ["Zn", 0.9078, 0.8047, 0.8175], ["Zn", 0.0355, 0.716, 0.4862], ["O", 0.9926, 0.0686, 0.3795], ["Zn", 0.1237, 0.1398, 0.1546], ["Zn", 0.0858, 0.9107, 0.6951], ["Zn", 0.5222, 0.0367, 0.9176], ["O", 0.7298, 0.9937, 0.4705], ["Zn", 0.8398, 0.2008, 0.1281], ["O", 0.8294, 0.628, 0.3134], ["O", 0.1626, 0.151, 0.5708], ["Zn", 0.3774, 0.5579, 0.4638], ["Ta", 0.7455, 0.8197, 0.5489], ["O", 0.2549, 0.8673, 0.9217], ["Zn", 0.2905, 0.6205, 0.6941], ["Zn", 0.9831, 0.2448, 0.3198], ["Zn", 0.1387, 0.4438, 0.8698], ["O", 0.3027, 0.7098, 0.5533], ["O", 0.6545, 0.7951, 0.4074], ["O", 0.3853, 0.2745, 0.1878], ["O", 0.1493, 0.4804, 0.1736], ["Zn", 0.5984, 0.1805, 0.741], ["Zn", 0.7912, 0.0744, 0.9274], ["O", 0.8031, 0.7861, 0.0362], ["Zn", 0.9107, 0.2915, 0.9097], ["O", 0.5715, 0.3715, 0.581], ["O", 0.0959, 0.6682, 0.3386], ["O", 0.7382, 0.6575, 0.589], ["O", 0.3698, 0.1181, 0.9015], ["O", 0.6609, 0.7189, 0.8639], ["Zn", 0.6503, 0.8748, 0.7871], ["O", 0.9959, 0.4148, 0.94], ["O", 0.6472, 0.4143, 0.2047], ["O", 0.0122, 0.7675, 0.1253], ["Ta", 0.6396, 0.7588, 0.0216], ["O", 0.3827, 0.501, 0.6255], ["O", 0.9748, 0.0358, 0.6375], ["Zn", 0.832, 0.0397, 0.3428], ["Zn", 0.1582, 0.0855, 0.4049], ["Zn", 0.0425, 0.4066, 0.5298], ["O", 0.8217, 0.2017, 0.2893], ["O", 0.9847, 0.4081, 0.3707], ["Zn", 0.3462, 0.1482, 0.5882], ["Zn", 0.1748, 0.7314, 0.8786], ["O", 0.9308, 0.1533, 0.8227], ["O", 0.6575, 0.6859, 0.1645], ["Zn", 0.5047, 0.7365, 0.4092]]}, "run_times": ["r²SCAN and HSE06 on the channel's crystal in our DFT code (8 atoms): 8 s on 16 vCPUs (Intel Xeon).", "melt, quench and vibrations of the glass with PET-MAD, 6 runs (131 atoms): 2,982 to 3,126 s each on 4 vCPUs (AMD EPYC).", "r²SCAN relaxation of the glass in our DFT code, 6 runs (131 atoms): 144 to 1,215 s each on 16 vCPUs (AMD EPYC, Intel Xeon).", "levels of the glass in our DFT code, once with HSE06 and twice with dielectric-dependent PBE0, 6 runs (131 atoms): 438 to 1,562 s each on 16 vCPUs (AMD EPYC, Intel Xeon).", "melt and quench of the insulator on the channel with PET-MAD, 10 runs (303 atoms): 1,312 to 2,355 s each on 16 vCPUs (AMD EPYC).", "r²SCAN relaxation of the stack in our DFT code, 10 runs (399 atoms): 223 to 503 s each on 16 vCPUs (AMD EPYC, Intel Xeon)."]}